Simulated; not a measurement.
{"formula": "Sc2MgTiO", "space_group": "P4/mmm", "property": "electric field gradients and quadrupole couplings", "method": {"name": "r²SCAN", "program": "dft", "known_error": "In our tests on 74 crystals, none a known magnet or with a U, 83 quadrupole couplings lay typically 10% from the measured ones, but small ones can be far off, and in four salts with nearly degenerate d orbitals Fe's Mössbauer splittings were mostly 1.6 to 3 times too large."}, "notes": ["The gradients are for atoms at rest. Vzz is the tensor's principal value of largest size. A coupling is the size of eQVzz/h, for the isotope's tabulated quadrupole moment Q (Stone, IAEA, INDC(NDS)-0833, 2021).", "The gradients are those of the magnetic state, whose order, uneven filling of the orbitals or slight distortion can give a site a gradient or an asymmetry that the structure's symmetry forbids. Where it makes a site's atoms differ, the largest is given. An NQR line leaves out the hyperfine field of that order, which would split it.", "The remaining notes are on the crystal's structure and ground state.", "r²SCAN can give a metal moments that are too large, or that the real one lacks, and can choose the wrong order."], "caution": "Some of these results are doubtful; see the notes after them.", "structure": {"cell": {"a": 4.429, "c": 4.308}, "sites": [["Sc", "2e", 0, 0.5, 0.5], ["Mg", "1a", 0, 0, 0], ["Ti", "1c", 0.5, 0.5, 0], ["O", "1d", 0.5, 0.5, 0.5]], "relaxed_in": "r²SCAN", "starting_structure": "a calculated one from the Alexandria database"}, "values": {"sites": {"Sc": {"Vzz_1e21_V_per_m2": 1.45, "asymmetry": 0.54, "Vzz_axis": "at right angles to c", "isotope": "45Sc", "quadrupole_coupling_size_MHz": 7.74, "highest_NQR_line_MHz": 1.61}, "Mg": {"Vzz_1e21_V_per_m2": 0.14, "asymmetry": 0.0, "isotope": "25Mg", "quadrupole_coupling_size_MHz": 0.654, "highest_NQR_line_MHz": 0.196}, "Ti": {"Vzz_1e21_V_per_m2": -2.72, "asymmetry": 0.0, "isotope": "49Ti", "quadrupole_coupling_size_MHz": 16.3, "highest_NQR_line_MHz": 3.48}, "O": {"Vzz_1e21_V_per_m2": 0.98, "asymmetry": 0.0, "isotope": "17O", "quadrupole_coupling_size_MHz": 0.606, "highest_NQR_line_MHz": 0.182}}}, "ground_state": {"method": "r²SCAN", "program": "dft", "energy_above_hull_meV_per_atom": 88, "magnetic_order": "antiferromagnetic"}, "notes_on_the_results": {"notes": ["At Mg, Ti and O, a coarser mesh of k-points may change the gradient by up to a quarter, or by 0.04 × 10²¹ V/m² where it is small."]}, "run_times": {"this_property": ["r²SCAN single point with electric field gradients, 2 runs (10 atoms, spin-polarised): 25 s (1,152 k-points) and 38 s (13×13×13 k-mesh) on 16 vCPUs."]}}